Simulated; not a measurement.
{"series": "Capture at the (+2/+1) level of Sn_Ga in wurtzite GaN, alone and with a neighbouring defect", "what_changes": "the neighbour", "about": "These values are gathered from the members' own records, and the series may have further members that aren't given here. A pair of members is compared in the methods that have both. The methods disagree on it if two put it in opposite orders, each by more than any stated margin, and it's otherwise too close to tell if one is within that margin. Signs are counted likewise. A percentage is null where the mean size is within the margin. Agreement between methods doesn't show that they're right.", "quantities": [{"quantity": "the level above the valence band, in eV", "methods_and_checks": ["DFT, in supercells of 120 to 224 sites, with the screened hybrid HSE06, r²SCAN with 1/ε∞ of exact exchange (DD-r²SCAN), the middle-range hybrid HISS and plain r²SCAN. Each has its own band edges and its own curves, along the line between the two charges' minima. A small v is a vacancy. HSE06's levels passed their lab check, missing 55 measured ones, mostly in Si, Ge and GaN, by 0.13 eV on average (10% of the gap), while HISS's and r²SCAN's failed it. HSE06's differences within a host missed by 0.14 eV, nearly their own mean size, its only three in oxides were about 0.4 eV too shallow, and no gate oxide or silicon nitride was checked."], "members": [{"member": "Sn_Ga–v_N", "HSE06": 2.51, "DD-r²SCAN": 2.72, "HISS": 3.0, "r²SCAN": 1.85}, {"member": "Sn_Ga–N_i", "note": "Its own record has further notes.", "HSE06": 1.06, "DD-r²SCAN": 1.32}, {"member": "O_N–Sn_Ga", "note": "+1 is never the stable charge. Its own record has further notes.", "HSE06": 2.54, "DD-r²SCAN": 2.77, "HISS": 3.05, "r²SCAN": 1.94}, {"member": "F_N–Sn_Ga", "note": "+2 is never the stable charge.", "HSE06": 1.16, "HISS": 1.58, "r²SCAN": 0.64}, {"member": "Mn_Ga–Sn_Ga", "note": "Its own record has further notes.", "HSE06": 0.44, "DD-r²SCAN": 0.6, "HISS": 0.44, "r²SCAN": 0.37}, {"member": "Sn_Ga–Sn_Ga", "note": "Its own record has further notes. It's outside the gap in r²SCAN.", "HSE06": 3.07, "DD-r²SCAN": 3.29, "HISS": 3.63, "r²SCAN": 2.4}]}, {"quantity": "the mean of the two charges' relaxation energies, in eV", "methods_and_checks": ["DFT, in supercells of 120 to 224 sites, with the screened hybrid HSE06, r²SCAN with 1/ε∞ of exact exchange (DD-r²SCAN), the middle-range hybrid HISS and plain r²SCAN. Each has its own band edges and its own curves, along the line between the two charges' minima. A small v is a vacancy. These missed their lab check: 20 in HSE06, mostly in GaN, were too large by 0.17 eV on average (53% of their mean), as an offset and not a factor, though changes within a host were good to 28%."], "members": [{"member": "Sn_Ga–v_N", "note": "HSE06's and r²SCAN's rest on an extended curve.", "HSE06": 0.71, "HISS": 0.75, "r²SCAN": 0.64}, {"member": "Sn_Ga–N_i", "note": "Its own record has further notes.", "HSE06": 1.03, "DD-r²SCAN": 1.07, "r²SCAN": 0.92}, {"member": "O_N–Sn_Ga", "note": "+1 is never the stable charge. Its own record has further notes. HSE06's, DD-r²SCAN's, HISS's and r²SCAN's rest on an extended curve.", "HSE06": 0.93, "DD-r²SCAN": 0.95, "HISS": 1.1, "r²SCAN": 0.81}, {"member": "F_N–Sn_Ga", "note": "+2 is never the stable charge.", "HSE06": 0.89, "DD-r²SCAN": 0.91, "HISS": 0.98, "r²SCAN": 0.82}, {"member": "Mn_Ga–Sn_Ga", "note": "Its own record has further notes.", "DD-r²SCAN": 0.64}, {"member": "Sn_Ga–Sn_Ga", "note": "Its own record has further notes. HSE06's, DD-r²SCAN's and HISS's rest on an extended curve.", "r²SCAN": 0.19}]}, {"quantity": "the classical barrier to capturing an electron, in eV, where the level is in the gap and the curves give one under 2.5", "methods_and_checks": ["DFT, in supercells of 120 to 224 sites, with the screened hybrid HSE06, r²SCAN with 1/ε∞ of exact exchange (DD-r²SCAN), the middle-range hybrid HISS and plain r²SCAN. Each has its own band edges and its own curves, along the line between the two charges' minima. A small v is a vacancy. These missed their lab check: half of 16 in HSE06 were 0.12 to 2.3 eV where the measured activation energy is under 0.09, so a high one doesn't show that the real capture is slow."], "members": [{"member": "Sn_Ga–v_N", "note": "HSE06's, DD-r²SCAN's, HISS's and r²SCAN's rest on an extended curve.", "HSE06": 0.0, "DD-r²SCAN": 0.06, "HISS": 0.04, "r²SCAN": 0.0}, {"member": "Sn_Ga–N_i", "note": "Its own record has further notes. r²SCAN's rests on an extended curve."}, {"member": "O_N–Sn_Ga", "note": "+1 is never the stable charge. Its own record has further notes. HSE06's, DD-r²SCAN's, HISS's and r²SCAN's rest on an extended curve.", "HSE06": 0.01, "DD-r²SCAN": 0.01, "HISS": 0.0, "r²SCAN": 0.02}, {"member": "F_N–Sn_Ga", "note": "+2 is never the stable charge. HSE06's, DD-r²SCAN's and r²SCAN's rest on an extended curve."}, {"member": "Mn_Ga–Sn_Ga", "note": "Its own record has further notes. HSE06's, DD-r²SCAN's and r²SCAN's rest on an extended curve."}, {"member": "Sn_Ga–Sn_Ga", "note": "Its own record has further notes. HSE06's, DD-r²SCAN's and HISS's rest on an extended curve.", "HSE06": 0.09, "DD-r²SCAN": 0.05, "HISS": 0.04}]}, {"quantity": "the classical barrier to capturing a hole, in eV, where the level is in the gap and the curves give one under 2.5", "methods_and_checks": ["DFT, in supercells of 120 to 224 sites, with the screened hybrid HSE06, r²SCAN with 1/ε∞ of exact exchange (DD-r²SCAN), the middle-range hybrid HISS and plain r²SCAN. Each has its own band edges and its own curves, along the line between the two charges' minima. A small v is a vacancy. These missed their lab check: half of 16 in HSE06 were 0.12 to 2.3 eV where the measured activation energy is under 0.09, so a high one doesn't show that the real capture is slow."], "members": [{"member": "Sn_Ga–v_N"}, {"member": "Sn_Ga–N_i", "note": "Its own record has further notes.", "HSE06": 0.0, "DD-r²SCAN": 0.02, "HISS": 0.02, "r²SCAN": 0.04}, {"member": "O_N–Sn_Ga", "note": "+1 is never the stable charge. Its own record has further notes."}, {"member": "F_N–Sn_Ga", "note": "+2 is never the stable charge.", "HSE06": 0.03, "r²SCAN": 0.01}, {"member": "Mn_Ga–Sn_Ga", "note": "Its own record has further notes. DD-r²SCAN's rests on an extended curve.", "HSE06": 0.01, "DD-r²SCAN": 0.0, "HISS": 0.01, "r²SCAN": 0.02}, {"member": "Sn_Ga–Sn_Ga", "note": "Its own record has further notes."}]}]}